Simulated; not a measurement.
{"formula": "BaAgBi2", "space_group": "P4/nmm", "property": "Bader charges", "method": {"name": "r²SCAN+rVV10, with Bader's analysis of the density", "program": "our DFT code", "known_error": "In our tests on over 100 crystals, our DFT code's and VASP's mean charges of an element differed by 0.01 e in the median, and by about 0.3 e at most, in perchlorates, where our DFT code's match a calculation with all the electrons."}, "notes": ["A Bader charge is not an oxidation state: in a salt it's usually smaller, and in an alloy it also counts how the atoms share the space.", "Our own script averages the atoms' charges, and gives any maximum of the density on a bond between two like atoms of a non-metal or metalloid to those atoms.", "Electrons between the atoms, as in an electride, count as an atom's unless the density has a maximum there.", "The values leave out spin–orbit coupling."], "structure": {"origin_choice": 2, "cell": {"a": 4.754, "c": 11.332}, "sites": [["Ba", "2c", 0.25, 0.25, 0.2472], ["Ag", "2a", 0.75, 0.25, 0], ["Bi", "2b", 0.75, 0.25, 0.5], ["Bi", "2c", 0.25, 0.25, 0.8552]], "relaxed_in": "r²SCAN+rVV10", "starting_structure": "a calculated one from the Alexandria database"}, "values": {"mean_charges_e": {"Ba": 1.24, "Ag": -0.23, "Bi": -0.5}, "mean_basin_volumes_Å3": {"Ba": 28.1, "Ag": 22.4, "Bi": 38.8}}, "ground_state": {"method": "r²SCAN+rVV10", "program": "our DFT code", "energy_above_hull_meV_per_atom": 80, "magnetic_order": "none"}, "run_times": {"this_property": ["Our DFT code, r²SCAN+rVV10 single point with Bader charges (8 atoms, 384 k-points): 27 s on 4 vCPUs (AMD EPYC)."]}}